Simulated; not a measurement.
{"formula": "SrSnSe2F", "space_group": "P4/nmm", "property": "plasma frequency and Fermi velocity", "method": {"name": "r²SCAN", "program": "The DFT code and BoltzTraP2 26.3.1", "known_error": "In our tests on 28 metals, its plasma frequencies missed the measured ones by 13% in the median and were mostly too high, most of all in the magnets Fe and FeSn, at 1.7 and 2.6 times the measured."}, "notes": ["BoltzTraP2 interpolated the bands from 225 irreducible k-points. The sums over the Fermi surface are at 300 K, without spin–orbit coupling. The plasma frequency is Drude's, unscreened. All electrons are taken to have one mean free path λ, which isn't calculated. Correlations that make electrons heavier are left out."], "caution": "Some of these results are doubtful; see the notes after them.", "values": {"plasma_frequency_eV": 3.79, "rms_fermi_velocity_1e5_m_per_s": 9.66, "resistivity_times_mean_free_path_1e-16_ohm_m2": 33.1, "lowest_plasma_frequency_eV": 0.08, "highest_plasma_frequency_eV": 4.65, "resistivity_times_mean_free_path_along_best_axis_1e-16_ohm_m2": 22.0, "resistivity_times_mean_free_path_along_worst_axis_1e-16_ohm_m2": null}, "structure": {"origin_choice": 2, "cell": {"a": 4.001, "c": 15.12}, "sites": [["Sr", "2c", 0.25, 0.25, 0.0963], ["Sn", "2c", 0.25, 0.25, 0.6427], ["Se", "2c", 0.25, 0.25, 0.3975], ["Se", "2c", 0.25, 0.25, 0.8101], ["F", "2a", 0.75, 0.25, 0]], "relaxed_in": "r²SCAN", "starting_structure": "a calculated one from the Alexandria database"}, "ground_state": {"method": "r²SCAN", "program": "dft", "energy_above_hull_meV_per_atom": 44, "magnetic_order": "none"}, "notes_on_the_results": {"notes": ["The plasma frequency is 4.65 eV in the ab plane and 0.08 along c, with a root mean square of 3.79. On their own k-mesh, these sums have 0.14 states per eV and atom at the Fermi level.", "The resistivity times λ is 22.0 × 10⁻¹⁶ Ω m² in the ab plane and 80000 along c, with a harmonic mean of 33.1. A product of over 999 isn't given as a value, since it is only rough, and the k-mesh's noise can make it far too low.", "A plasma frequency under 0.2 eV may be mostly the k-mesh's noise."]}, "run_times": {"this_property": ["r²SCAN single point with band energies (10 atoms, 196 k-points, bands at 44 k-points): 18 s on 4 vCPUs (AMD EPYC).", "r²SCAN single point with band energies, 4 runs (10 atoms, 196 k-points): from 12 s (bands at 90 k-points) to 17 s (bands at 320 k-points) on 16 vCPUs (AMD EPYC), summing to 58 s.", "BoltzTraP2, band interpolation and Boltzmann transport, 3 runs (10 atoms, 2 bands): from 2 s (90 irreducible k-points) to 3 s (225 irreducible k-points) on 4 vCPUs (Intel Xeon), summing to 8 s.", "Together these used 17 vCPU-minutes."]}}